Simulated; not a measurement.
{"material": "amorphous SiO₂/largely crystalline HfO₂ with an oxide layer of 75% Mo and 25% P", "family": "dipole layers between amorphous silica and largely crystalline hafnia", "design": {"dopant": "Mo", "codopant": "P", "share": 25}, "added_cations_1e14_per_cm2": {"Mo": 5.44, "P": 1.81}, "method": "Learned potentials made this structure. NEP89 quenched the two films, and PET-MAD relaxed them, and then, with every mass set to 25 u, melted the middle of the stack at 5000 K, held it at 3200 K for 4.5 ps, cooled it to 1400 K in 9 ps and then to 100 K, and relaxed it. r²SCAN at 500 eV (PAW, Γ point, dipole correction) then relaxed it for up to 12 steps, towards 0.12 eV/Å. Atoms tagged 0 stayed where the potentials put them, and those tagged 2 moved as one body. The undoped stacks' and crystalline oxides' values were calculated beforehand in the DFT code, with the same PAW files. A threshold shift is the vacuum step of a blank, which is the same stack with a layer of HfO₂, less this stack's. In trials with P alone, no chain of bonds joined the silica to the hafnia in 3 of 16 cells. The shift of such a cell is that of two separate faces with the oxide between them, and not of a bonded gate stack.", "check_against_measurements": "This method missed its check: for six elements, differences between mean shifts were 0.32 V off, where 0.25 was allowed and predicting no change gives 0.44. That supports a large change's direction, and not its size. The other quantities are unchecked. No measured shift was compared for Mo. No measured shift was compared for P.", "limits": "There is no silicon channel, gate metal or fixed charge, and the layer was put at the interface by hand. The potentials have no explicit long-range electrostatics. PET-MAD's energies favour large dipoles more than r²SCAN's do, so it probably exaggerates differences between layers. The slab's free faces can set its gap. The melt's height is fixed by an assumed volume for each oxide, which the added thickness mostly repeats.", "note": "This is one small glass. Its step scatters from glass to glass by 0.6 to 1.2 V, depending on the layer, so only the mean of many is a prediction. A state's shares are as the DFT code divides it among the atoms, and another division would give other shares.", "zero_of_the_shifts": "The blank only adds HfO₂ to HfO₂, which should shift nothing, yet its vacuum step lies 0.26 ± 0.05 V from that of the stack with no layer, for an unknown cause. So the zero of these shifts is unsure by about that much, and those from the blank were mostly more negative than the measured ones. This layer's mean shift is negative from the blank and positive from the stack with no layer, so the calculation doesn't show which way it moves a threshold.", "r2SCAN": {"vacuum_step_hafnia_less_silica_eV": -1.292, "slab_gap_eV": 2.012, "highest_filled_state_shares": {"O": 0.95, "Si": 0.0, "Hf": 0.05, "P": 0.0, "Mo": 0.0}, "lowest_empty_state_shares": {"O": 0.34, "Si": 0.0, "Hf": 0.05, "P": 0.0, "Mo": 0.61}, "threshold_shift_V": 0.376, "largest_force_left_eV_per_angstrom": 0.07, "dopants": {"Mo": {"effective_coordination_number": 4.12, "oxygen_bond_angstrom": 1.797, "share_of_its_oxygens_on_Si": 0.19, "share_of_its_oxygens_on_Hf": 0.44}, "P": {"effective_coordination_number": 3.81, "oxygen_bond_angstrom": 1.537, "share_of_its_oxygens_on_Si": 0.0, "share_of_its_oxygens_on_Hf": 0.25}}, "Si_O_Si_bridges": 44, "oxygens_on_one_Si": 8, "O_O_bonds": 0}, "structure_from_the_learned_potentials": {"cell_angstrom": [10.5, 10.5, 31.0], "elements": "O O O O O O O O O O Si O O Si O Si O Si Si Si O O Si O Si Si O O O O O O O O O Si Si Si Si O O O O Si Si Si Si O O O O O O Si O Si Si Si O Si Si O O O Si O O O O O O O O O Hf O O Hf O O O O Hf Hf O Hf Hf O O O O O O O Hf Hf Hf O O O Hf O O O O Hf O O O O O Hf Hf O O O O Hf O O O Hf Hf O O Hf Hf O O O Hf O Hf O O Hf Hf O Hf O Hf O O O O O O P O Mo O P Mo O Mo O O O O Mo O O O O O O Mo O O Mo O O O O O", "tags": "1111110101100110011011001100011111101000000011001010110101000101010000002122121222221111211211111221122111122212122222112121221122222111112122111111111111111111111111111111111", "positions_angstrom": [[2.034, 5.078, 12.031], [4.192, 6.632, 12.76], [9.345, 10.074, 10.858], [1.282, 0.453, 10.109], [10.119, 4.804, 10.994], [1.059, 1.373, 15.483], [4.453, 9.65, 6.869], [7.46, 0.138, 12.647], [8.537, 1.467, 6.42], [8.597, 6.855, 11.021], [3.629, 5.352, 11.895], [7.376, 3.233, 5.107], [0.946, 4.693, 7.109], [3.889, 2.416, 12.372], [5.78, 0.022, 10.633], [6.876, 3.673, 9.031], [5.668, 2.308, 6.632], [5.896, 0.097, 12.247], [1.752, 1.993, 10.32], [7.638, 4.477, 6.148], [7.594, 4.643, 10.096], [6.96, 2.122, 9.531], [7.037, 1.801, 5.893], [3.736, 7.984, 8.928], [1.986, 4.427, 18.582], [10.359, 10.28, 9.641], [4.227, 7.091, 6.521], [0.634, 2.072, 6.701], [2.06, 8.692, 7.003], [9.06, 8.58, 12.971], [4.378, 3.974, 12.328], [3.922, 5.722, 10.334], [7.494, 4.989, 17.485], [0.853, 2.634, 11.514], [8.966, 5.987, 13.554], [10.15, 5.696, 7.133], [8.363, 7.165, 12.615], [1.544, 3.213, 7.439], [5.978, 0.838, 9.28], [6.539, 0.26, 5.516], [0.088, 8.867, 8.835], [5.784, 6.479, 8.498], [7.687, 3.846, 7.646], [4.573, 2.698, 7.758], [5.384, 7.702, 12.397], [4.739, 6.937, 9.641], [0.469, 8.68, 7.253], [9.09, 5.178, 6.008], [5.556, 7.693, 10.788], [5.279, 3.87, 8.673], [5.171, 9.252, 12.84], [10.352, 9.984, 6.477], [3.26, 2.048, 10.906], [8.986, 10.123, 12.451], [9.738, 0.863, 8.608], [0.688, 4.177, 12.013], [5.798, 6.813, 6.891], [8.965, 5.538, 10.145], [4.536, 1.378, 8.714], [9.944, 0.983, 7.007], [3.575, 8.362, 7.339], [6.792, 7.203, 12.994], [6.461, 5.6, 6.062], [2.7, 2.258, 13.456], [6.073, 9.755, 6.732], [5.121, 1.434, 12.727], [9.519, 5.755, 8.626], [6.605, 8.215, 6.58], [3.15, 3.108, 7.098], [6.627, 10.364, 8.148], [1.504, 2.949, 9.026], [10.481, 7.232, 6.736], [4.669, 1.31, 24.075], [7.6, 2.309, 20.144], [1.167, 8.031, 25.465], [1.164, 9.285, 23.882], [6.328, 5.183, 22.207], [6.415, 5.447, 24.364], [1.588, 4.601, 20.173], [1.169, 6.56, 24.077], [6.415, 4.072, 25.835], [8.163, 9.287, 23.882], [9.916, 5.448, 24.365], [4.668, 2.78, 25.466], [6.377, 8.024, 22.027], [8.234, 9.037, 21.811], [9.421, 4.195, 18.086], [9.952, 5.034, 22.094], [8.166, 6.562, 24.075], [6.398, 2.545, 22.218], [2.562, 0.663, 18.317], [1.169, 4.034, 23.885], [7.979, 5.171, 20.276], [9.882, 7.852, 22.078], [0.918, 3.38, 21.724], [2.81, 6.444, 20.591], [4.47, 8.944, 21.782], [2.918, 1.632, 25.892], [2.916, 4.073, 25.843], [9.793, 3.342, 19.882], [8.176, 3.748, 21.693], [9.912, 1.633, 25.892], [2.918, 6.883, 25.893], [5.032, 10.377, 20.271], [3.028, 5.68, 18.501], [9.637, 1.196, 20.29], [3.056, 0.046, 22.248], [6.416, 9.323, 25.84], [8.167, 1.315, 24.066], [4.666, 6.562, 24.073], [2.776, 7.893, 22.153], [9.914, 0.197, 24.365], [4.66, 3.764, 21.845], [6.415, 6.881, 25.892], [9.916, 6.883, 25.891], [4.672, 9.286, 23.88], [4.663, 4.035, 23.884], [2.916, 0.197, 24.365], [3.227, 5.253, 22.148], [9.884, 10.392, 22.147], [1.165, 1.31, 24.082], [9.732, 6.415, 20.502], [4.668, 8.031, 25.464], [0.096, 9.812, 19.78], [2.917, 9.324, 25.834], [8.166, 2.781, 25.461], [6.462, 6.572, 20.607], [6.435, 0.008, 22.321], [8.166, 4.039, 23.879], [6.421, 1.63, 25.889], [8.165, 8.032, 25.466], [9.915, 4.075, 25.836], [6.419, 0.195, 24.364], [2.918, 2.707, 21.86], [1.067, 7.322, 20.336], [3.08, 1.074, 20.453], [1.048, 9.013, 21.67], [1.137, 1.66, 20.526], [1.166, 2.783, 25.469], [8.691, 0.51, 15.785], [2.917, 5.445, 24.369], [9.911, 9.324, 25.837], [4.557, 7.374, 20.412], [0.157, 4.0, 13.538], [9.905, 5.975, 18.572], [5.728, 2.901, 17.846], [6.995, 4.786, 14.973], [6.724, 5.471, 16.273], [8.309, 9.429, 17.711], [6.358, 1.141, 20.871], [6.961, 7.02, 16.029], [9.242, 0.175, 17.096], [6.817, 8.461, 17.262], [2.277, 8.371, 17.747], [8.926, 4.215, 14.265], [8.166, 7.671, 20.283], [0.128, 9.954, 17.128], [9.266, 3.785, 15.938], [0.858, 3.988, 17.583], [1.287, 1.024, 13.859], [5.599, 9.488, 16.766], [5.189, 4.806, 19.893], [9.66, 2.404, 22.112], [9.286, 1.271, 18.183], [7.841, 10.461, 20.345], [8.132, 3.008, 13.429], [1.549, 9.719, 18.432], [6.242, 7.525, 18.587], [10.071, 0.596, 13.146], [4.769, 4.213, 18.224], [2.502, 9.546, 20.174], [2.081, 10.043, 13.771], [3.201, 3.25, 18.393], [4.848, 2.247, 20.338], [5.198, 5.325, 16.714]]}, "structure_after_r2SCAN": {"cell_angstrom": [10.5, 10.5, 31.0], "elements": "O O O O O O O O O O Si O O Si O Si O Si Si Si O O Si O Si Si O O O O O O O O O Si Si Si Si O O O O Si Si Si Si O O O O O O Si O Si Si Si O Si Si O O O Si O O O O O O O O O Hf O O Hf O O O O Hf Hf O Hf Hf O O O O O O O Hf Hf Hf O O O Hf O O O O Hf O O O O O Hf Hf O O O O Hf O O O Hf Hf O O Hf Hf O O O Hf O Hf O O Hf Hf O Hf O Hf O O O O O O P O Mo O P Mo O Mo O O O O Mo O O O O O O Mo O O Mo O O O O O", "tags": "1111110101100110011011001100011111101000000011001010110101000101010000002122121222221111211211111221122111122212122222112121221122222111112122111111111111111111111111111111111", "positions_angstrom": [[1.987, 5.117, 12.055], [4.172, 6.64, 12.767], [9.349, 10.1, 10.868], [1.27, 0.464, 10.127], [10.086, 4.856, 11.012], [0.738, 1.847, 15.549], [4.453, 9.65, 6.869], [7.457, 0.156, 12.652], [8.537, 1.467, 6.42], [8.557, 6.893, 10.993], [3.591, 5.354, 11.918], [7.376, 3.233, 5.107], [0.946, 4.693, 7.109], [3.838, 2.382, 12.403], [5.785, 0.025, 10.635], [6.876, 3.673, 9.031], [5.668, 2.308, 6.632], [5.89, 0.107, 12.247], [1.727, 2.01, 10.333], [7.638, 4.477, 6.148], [7.581, 4.655, 10.094], [6.96, 2.122, 9.529], [7.037, 1.801, 5.893], [3.736, 7.984, 8.928], [1.901, 4.728, 18.561], [10.358, 10.283, 9.642], [4.227, 7.091, 6.521], [0.634, 2.072, 6.701], [2.06, 8.692, 7.003], [9.05, 8.598, 12.965], [4.275, 3.957, 12.405], [3.918, 5.707, 10.356], [7.415, 5.247, 17.499], [0.826, 2.686, 11.498], [8.941, 6.033, 13.53], [10.15, 5.696, 7.133], [8.334, 7.2, 12.586], [1.544, 3.213, 7.439], [5.978, 0.838, 9.28], [6.539, 0.26, 5.516], [0.088, 8.867, 8.835], [5.784, 6.479, 8.498], [7.687, 3.846, 7.646], [4.573, 2.698, 7.758], [5.357, 7.715, 12.39], [4.728, 6.924, 9.641], [0.469, 8.68, 7.253], [9.09, 5.178, 6.008], [5.536, 7.694, 10.787], [5.279, 3.87, 8.673], [5.146, 9.267, 12.833], [10.352, 9.984, 6.477], [3.235, 2.051, 10.923], [8.983, 10.14, 12.453], [9.738, 0.863, 8.608], [0.643, 4.209, 12.023], [5.798, 6.813, 6.891], [8.941, 5.565, 10.137], [4.536, 1.378, 8.714], [9.944, 0.983, 7.007], [3.575, 8.362, 7.339], [6.77, 7.235, 12.985], [6.461, 5.6, 6.062], [2.651, 2.086, 13.472], [6.073, 9.755, 6.732], [5.111, 1.443, 12.729], [9.519, 5.755, 8.626], [6.605, 8.215, 6.58], [3.15, 3.108, 7.098], [6.627, 10.364, 8.148], [1.504, 2.949, 9.026], [10.481, 7.232, 6.736], [4.485, 1.558, 24.12], [7.431, 2.594, 20.211], [0.983, 8.279, 25.51], [0.98, 9.533, 23.927], [6.139, 5.433, 22.255], [6.231, 5.695, 24.41], [1.514, 4.807, 20.162], [0.985, 6.808, 24.122], [6.231, 4.32, 25.88], [7.979, 9.535, 23.927], [9.732, 5.696, 24.41], [4.484, 3.028, 25.512], [6.204, 8.271, 22.086], [8.05, 9.297, 21.855], [9.339, 4.441, 18.086], [9.795, 5.288, 22.118], [7.982, 6.811, 24.12], [6.208, 2.791, 22.283], [2.413, 0.968, 18.393], [0.985, 4.282, 23.93], [7.81, 5.442, 20.353], [9.696, 8.111, 22.122], [0.758, 3.642, 21.744], [2.643, 6.701, 20.617], [4.297, 9.199, 21.831], [2.734, 1.88, 25.938], [2.732, 4.321, 25.888], [9.661, 3.583, 19.877], [7.999, 4.013, 21.752], [9.728, 1.882, 25.937], [2.734, 7.132, 25.938], [4.844, 10.642, 20.343], [2.914, 5.995, 18.526], [9.471, 1.448, 20.328], [2.863, 0.282, 22.3], [6.232, 9.572, 25.885], [7.983, 1.563, 24.112], [4.482, 6.81, 24.118], [2.598, 8.147, 22.182], [9.73, 0.445, 24.411], [4.469, 4.029, 21.888], [6.231, 7.129, 25.937], [9.732, 7.131, 25.936], [4.488, 9.534, 23.925], [4.479, 4.283, 23.929], [2.732, 0.446, 24.41], [3.035, 5.505, 22.188], [9.704, 10.651, 22.186], [0.981, 1.558, 24.127], [9.543, 6.684, 20.536], [4.484, 8.279, 25.51], [-0.078, 10.064, 19.814], [2.733, 9.572, 25.879], [7.982, 3.029, 25.506], [6.284, 6.838, 20.66], [6.243, 0.263, 22.365], [7.982, 4.287, 23.924], [6.237, 1.878, 25.935], [7.981, 8.28, 25.511], [9.731, 4.323, 25.881], [6.235, 0.443, 24.409], [2.745, 2.95, 21.925], [0.894, 7.566, 20.388], [2.911, 1.325, 20.518], [0.868, 9.261, 21.716], [0.963, 1.906, 20.598], [0.982, 3.031, 25.514], [8.498, 0.686, 15.834], [2.733, 5.693, 24.415], [9.727, 9.573, 25.882], [4.389, 7.646, 20.459], [0.077, 4.017, 13.536], [9.756, 6.224, 18.62], [5.685, 3.172, 17.918], [6.943, 4.992, 14.991], [6.648, 5.693, 16.272], [8.172, 9.622, 17.767], [6.184, 1.422, 20.932], [6.849, 7.245, 16.027], [9.058, 0.384, 17.15], [6.679, 8.658, 17.292], [2.124, 8.679, 17.775], [8.859, 4.298, 14.283], [7.978, 7.946, 20.319], [-0.026, 10.226, 17.163], [9.164, 3.933, 15.98], [0.765, 4.298, 17.568], [1.171, 1.074, 14.122], [5.464, 9.696, 16.819], [5.031, 5.069, 19.928], [9.489, 2.678, 22.14], [9.076, 1.486, 18.227], [7.652, 10.731, 20.407], [8.004, 3.107, 13.483], [1.392, 10.017, 18.47], [6.086, 7.699, 18.597], [10.093, 0.568, 13.184], [4.687, 4.468, 18.236], [2.312, 9.804, 20.211], [1.854, 10.114, 14.59], [3.109, 3.554, 18.309], [4.67, 2.523, 20.38], [5.12, 5.54, 16.704]]}, "run_times": ["melt and quench of 2 cells with the learned potential PET-MAD, 64 runs (175 atoms): 2,249 to 5,786 s each on 4 vCPUs (AMD EPYC, Intel Xeon).", "r²SCAN relaxation, 127 runs (175 atoms): 171 to 1,363 s each on 16 vCPUs (AMD EPYC, Intel Xeon).", "HSE06 single point, 3 runs (175 atoms): 626 to 751 s each on 16 vCPUs (AMD EPYC).", "r²SCAN relaxation (175 atoms): 1,046 s on 16 vCPUs (Intel Xeon)."]}